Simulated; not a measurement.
{"formula": "MgPd2Zn3", "space_group": "C2/m", "property": "electric field gradients and quadrupole couplings", "method": {"name": "r²SCAN", "program": "our DFT code", "known_error": "In our tests on 74 crystals, 83 quadrupole couplings of various elements lay typically 10% from the measured ones, and within 25% four times in five, though small ones can be far off."}, "notes": ["The gradients are for atoms at rest. Vzz is the tensor's principal value of largest size. A coupling is the size of eQVzz/h, for the isotope's tabulated quadrupole moment Q (Stone, IAEA, INDC(NDS)-0833, 2021). A site's number counts its element's sites in the structure's order."], "caution": "Some of these results are doubtful; see the notes after them.", "structure": {"cell": {"a": 14.535, "b": 3.558, "c": 8.283, "beta": 124.77}, "sites": [["Mg", "4i", 0.0917, 0, 0.4749], ["Pd", "4i", 0.2391, 0, 0.3495], ["Pd", "4i", 0.4163, 0, 0.2709], ["Zn", "4i", 0.082, 0, 0.9618], ["Zn", "4i", 0.2511, 0, 0.879], ["Zn", "4i", 0.4163, 0, 0.7871]], "relaxed_in": "r²SCAN", "starting_structure": "a calculated one from the Alexandria database"}, "values": {"sites": {"Mg": {"Vzz_1e21_V_per_m2": 0.6, "asymmetry": 0.14, "isotope": "25Mg", "quadrupole_coupling_size_MHz": 2.86, "highest_NQR_line_MHz": 0.856}, "Pd1": {"Vzz_1e21_V_per_m2": -4.54, "asymmetry": 0.3, "isotope": "105Pd", "quadrupole_coupling_size_MHz": 72.4, "highest_NQR_line_MHz": 21.3}, "Pd2": {"Vzz_1e21_V_per_m2": 4.02, "asymmetry": 0.8, "isotope": "105Pd", "quadrupole_coupling_size_MHz": 64.1, "highest_NQR_line_MHz": 17.5}, "Zn1": {"Vzz_1e21_V_per_m2": -3.51, "asymmetry": 0.6, "Vzz_axis": "at 45° to its shortest bond (to Pd)", "isotope": "67Zn", "quadrupole_coupling_size_MHz": 10.4, "highest_NQR_line_MHz": 2.92}, "Zn2": {"Vzz_1e21_V_per_m2": 1.83, "asymmetry": 0.91, "Vzz_axis": "along a (towards a neighbouring Zn)", "isotope": "67Zn", "quadrupole_coupling_size_MHz": 5.41, "highest_NQR_line_MHz": 1.45}, "Zn3": {"Vzz_1e21_V_per_m2": -3.03, "asymmetry": 0.79, "Vzz_axis": "at 45° to its shortest bond (to Pd)", "isotope": "67Zn", "quadrupole_coupling_size_MHz": 8.95, "highest_NQR_line_MHz": 2.45}}}, "ground_state": {"method": "r²SCAN", "program": "our DFT code", "energy_above_hull_meV_per_atom": 52, "magnetic_order": "none"}, "notes_on_the_results": {"notes": ["The gradient at Pd1 and Pd2 is what is left of large parts that cancel. In our repeats of gradients over 0.3 × 10²¹ V/m² that passed our other checks, our DFT code's and VASP's sizes differed by over a quarter at 3 of 36 sites of Pd and 12 of 55 of Pt.", "At Mg, Pd1 and Pd2, a coarser mesh of k-points may change the gradient by up to a quarter, or by 0.04 × 10²¹ V/m² where it is small.", "Where the asymmetry is near 1, Vzz's sign and axis say little."]}, "run_times": {"this_property": ["Our DFT code, r²SCAN single point with electric field gradients, 2 runs (12 atoms): 13 s (576 k-points) and 32 s (1,080 k-points) on 16 vCPUs."]}}